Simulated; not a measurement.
{"reaction": "As(nPr)3 → As(nPr)2 + nPr", "what": "Loss of nPr from tripropylarsine as a radical, in the gas", "ligands": {"nPr": "propyl"}, "about": "Each species is calculated as one uncharged molecule in vacuum, in its lowest form found, whatever its form in a real solid, liquid or vapour. Molecules are chosen to fill series, and some have never been made.", "series": ["Loss of nPr from M(nPr)3 as a radical, in the gas", "Loss of X from AsX3 as a radical, in the gas", "Loss of nPr from As(nPr)Z2 as a radical, in the gas"], "method": {"program": "The DFT code, in Gaussian basis sets, with all electrons and scalar relativity (X2C).", "structures": "Shapes, conformers and spins were searched with the learned potential OrbMol-v2. The lowest few of each spin were then relaxed in PBE0-D3(BJ), which also gave the harmonic vibrations. That used x2c-TZVPPall on C and H, and the energies' basis on other atoms.", "energies": "Single points on those structures, each with a search for lower electronic states, in x2c-TZVPPall (quadruple zeta from K on) with added diffuse functions, and with no counterpoise correction. Open shells are unrestricted, and so is a singlet where that lowers it. Each species has the spin that is lowest in ωB97M-V, which is the main method. ωB97M(2) is a double hybrid.", "CCSD(T)": "On restricted Hartree–Fock orbitals, in x2c-TZVPPall, plus MP2's change on going to x2c-QZVPPall with added diffuse functions. Hf to Hg instead have cc-pwCVTZ-PP and cc-pwCVQZ-PP, with core potentials. The valence is correlated, with any shells just under it, and the rest is frozen. It isn't extrapolated to a complete basis.", "thermal_terms": "An ideal gas at 1 bar, of rigid rotors with PBE0-D3(BJ)'s unscaled harmonic vibrations. The entropy of modes under about 100 cm⁻¹ is damped by Grimme's formula. Only one conformer counts, so entropies and free energies of floppy molecules are rough. All the methods share these terms, and the spin–orbit shift.", "charges_and_bond_orders": "Intrinsic charges and spin populations come from the DFT code's own form of intrinsic atomic orbitals, and bond orders are Wiberg–Mayer indices in similar orbitals.", "spin_orbit_coupling": "Only degenerate radicals' first-order lowering is counted, from their PBE0 orbitals, or for a free atom from the DFT code's built-in PBE atom."}, "check_against_measurements": "On 36 measured main-group bond enthalpies (nearly all to H, halogens or alkyls, and none of them to Ga or In), ωB97M-V is off by a mean of 10 kJ/mol (3.1%), and passes the marks that were set beforehand. Its changes between like molecules are 18% off, and 40 of the 40 clear ones have the right sign. The other methods' mean errors are PBE0-D3(BJ) 4.7% on 39, r²SCAN-D4 5.4% on 39, ωB97M(2) 3.3%, CCSD(T) 3.3% on 38. Cases that the two ωB97M functionals were probably fitted to don't count for those.", "check_of_the_search": "Of 139 random reactions that were searched again, with 2.5 times the effort and other random starts, 0 of 263 species and 2 of 32 saddles came out over 4 kJ/mol lower. The largest fall in a barrier was 41 kJ/mol (13%). The reaction enthalpies moved by a mean of 0.1 kJ/mol (0.04%). That leaves out 1 whose repeat hadn't ended.", "products_less_reactants": {"enthalpy_at_298_K_kJ_per_mol": {"ωB97M-V": 262.3, "PBE0-D3(BJ)": 255.6, "r²SCAN-D4": 239.1, "ωB97M(2)": 272.8, "CCSD(T)": 266.9}, "agreement": "The 5 values agree on its sign. They span 34 kJ/mol, or 13% of ωB97M-V's.", "its_parts_kJ_per_mol": {"ωB97M-V electronic energy": 276.7, "spin–orbit shift": 0.0, "PBE0-D3(BJ) zero-point energy": -17.0, "heating to 298 K": 2.5}, "PBE0-D3(BJ)_entropy_at_298_K_J_per_mol_K": 205, "ωB97M-V_Gibbs_energy_at_1_bar_kJ_per_mol": {"298 K": 201, "500 K": 157, "700 K": 113}, "D3(BJ)_dispersion's_part_of_PBE0's_value_kJ_per_mol": 12.8}, "the_broken_bond_in_PBE0-D3(BJ)": {"ligand": "nPr", "distances_Å": {"As–C": 1.972}, "bond_order": 0.96, "relaxed_force_constant_N_per_m": 237, "ligand's_intrinsic_charge_e": -0.17, "ligand's_Bader_charge_e": -0.28, "electronic_energy_to_part_the_unrelaxed_fragments_kJ_per_mol": 302, "their_relaxation_afterwards_kJ_per_mol": {"the rest": -1, "the ligand": -32}}, "ceilings_on_the_rate": {"method": "A rough ceiling, as no path was searched: the equilibrium constant, times the rate at which the two products would rejoin if every collision of hard spheres 5 Å across did so, and at most kT/h. A barrier to rejoining, a change of spin or the need to line up makes the real rate lower, perhaps by powers of ten. It's the forward rate alone, in the high-pressure limit, so a small molecule at a reactor's pressure can be far slower, and a surface far faster. The rates aren't checked against measurements, and an error of 10 kJ/mol changes one 8-fold at 300 °C. The methods share their entropies, whose error can be tenfold too, and isn't in the spread.", "200 °C": {"log10_of_the_rate_per_s": {"ωB97M-V": -8.2, "PBE0-D3(BJ)": -7.5, "r²SCAN-D4": -5.6, "ωB97M(2)": -9.3, "CCSD(T)": -8.7}, "spread_across_methods_in_powers_of_ten": 3.7, "in_ωB97M-V": {"set_by": "the products' parting", "ΔH_kJ_per_mol": 262, "log10_of_the_prefactor_of_exp(−ΔH/RT)_per_s": 20.7}}, "300 °C": {"log10_of_the_rate_per_s": {"ωB97M-V": -3.1, "PBE0-D3(BJ)": -2.5, "r²SCAN-D4": -1.0, "ωB97M(2)": -4.0, "CCSD(T)": -3.5}, "spread_across_methods_in_powers_of_ten": 3.1, "in_ωB97M-V": {"set_by": "the products' parting", "ΔH_kJ_per_mol": 261, "log10_of_the_prefactor_of_exp(−ΔH/RT)_per_s": 20.7}}, "400 °C": {"log10_of_the_rate_per_s": {"ωB97M-V": 0.5, "PBE0-D3(BJ)": 1.0, "r²SCAN-D4": 2.3, "ωB97M(2)": -0.3, "CCSD(T)": 0.1}, "spread_across_methods_in_powers_of_ten": 2.6, "in_ωB97M-V": {"set_by": "the products' parting", "ΔH_kJ_per_mol": 261, "log10_of_the_prefactor_of_exp(−ΔH/RT)_per_s": 20.7}}}, "species": [{"species": "As(nPr)3", "name": "tripropylarsine", "formula": "C9H21As", "spin": "singlet", "starts_relaxed": {"by the learned potential": 72, "by DFT, until clearly higher": 2}, "in_PBE0-D3(BJ)": {"bonds_to_the_centre": [{"ligand": "nPr", "count": 3, "distances_Å": {"As–C": 1.972}, "bond_order": 0.96, "relaxed_force_constant_N_per_m": 237, "ligand's_intrinsic_charge_e": -0.17}], "angles_degrees": {"C–As–C": [97]}, "centre's_charge_e": {"intrinsic": 0.51, "Bader": 0.85}, "dipole_moment_D": 0.93, "highest_filled_level_eV": -6.37, "orbital_gap_eV": 6.21, "zero_point_energy_kJ_per_mol": 741.7, "entropy_at_298_K_J_per_mol_K": 506, "strongest_harmonic_infrared_bands_[cm⁻¹,km/mol]": [[1109, 30], [1489, 29], [3039, 81], [3042, 136], [3116, 251]], "atoms_Å": "As 0.000 0.000 0.000; C -1.943 0.951 3.733; C -1.026 0.283 2.722; C -1.148 0.889 1.334; H -1.844 0.502 4.724; H -1.717 2.016 3.825; H -2.989 0.863 3.430; H 0.009 0.358 3.069; H -1.250 -0.787 2.672; H -2.177 0.798 0.975; H -0.900 1.955 1.350; C -2.064 1.768 -3.351; C -1.767 0.877 -2.156; C -0.427 1.190 -1.513; H -2.086 2.821 -3.060; H -3.029 1.527 -3.802; H -1.298 1.657 -4.122; H -2.566 0.986 -1.417; H -1.784 -0.172 -2.467; H 0.377 1.070 -2.245; H -0.394 2.225 -1.160; C 4.166 1.121 0.061; C 2.857 0.483 -0.375; C 1.692 0.871 0.518; H 4.097 2.211 0.042; H 4.992 0.828 -0.590; H 4.423 0.825 1.081; H 2.963 -0.606 -0.381; H 2.642 0.770 -1.409; H 1.539 1.955 0.515; H 1.896 0.574 1.551"}}, {"species": "As(nPr)2", "name": "dipropylarsenic", "formula": "C6H14As", "spin": "doublet", "⟨S²⟩_in_ωB97M-V": 0.753, "starts_relaxed": {"by the learned potential": 44, "by DFT, until clearly higher": 3}, "in_PBE0-D3(BJ)": {"bonds_to_the_centre": [{"ligand": "nPr", "count": 2, "distances_Å": {"As–C": 1.973}, "bond_order": 0.98, "relaxed_force_constant_N_per_m": 229, "ligand's_intrinsic_charge_e": -0.15}], "angles_degrees": {"C–As–C": [98]}, "centre's_charge_e": {"intrinsic": 0.31, "Bader": 0.55}, "centre's_intrinsic_spin_population": 0.99, "dipole_moment_D": 1.37, "highest_filled_level_eV": -5.75, "orbital_gap_eV": 3.52, "zero_point_energy_kJ_per_mol": 493.0, "entropy_at_298_K_J_per_mol_K": 424, "strongest_harmonic_infrared_bands_[cm⁻¹,km/mol]": [[1101, 18], [1492, 29], [3044, 127], [3097, 16], [3117, 156]], "atoms_Å": "As 0.000 0.000 0.000; C -2.334 3.250 1.673; C -1.141 2.356 1.376; C -1.510 1.166 0.505; H -3.118 2.695 2.194; H -2.052 4.099 2.300; H -2.768 3.645 0.751; H -0.357 2.941 0.884; H -0.709 2.004 2.317; H -2.266 0.549 1.000; H -1.949 1.504 -0.437; C 0.183 -1.438 4.088; C -0.392 -1.064 2.730; C 0.646 -0.437 1.813; H 0.583 -0.559 4.599; H 0.998 -2.158 3.983; H -0.576 -1.884 4.734; H -0.814 -1.953 2.252; H -1.226 -0.370 2.870; H 1.051 0.476 2.261; H 1.490 -1.118 1.672"}}, {"species": "nPr", "name": "propyl radical", "formula": "C3H7", "smiles": "[CH2]CC", "spin": "doublet", "⟨S²⟩_in_ωB97M-V": 0.753}], "run_times": ["search over shapes, conformers and spins, with the learned potential OrbMol-v2, 3 runs (10 to 31 atoms): 22 to 438 s each on 4 vCPUs (AMD EPYC, Intel Xeon).", "PBE0-D3(BJ) relaxations and vibrations, in the DFT code (31 atoms): 221 s on 16 vCPUs (AMD EPYC).", "single points in four functionals, with PBE0's charges and bond orders, in the DFT code (31 atoms): 103 s on 16 vCPUs (AMD EPYC).", "PBE0-D3(BJ) relaxations and vibrations, in the DFT code (21 atoms): 382 s on 8 vCPUs (AMD EPYC).", "single points in four functionals, with PBE0's charges and bond orders, in the DFT code (21 atoms): 94 s on 8 vCPUs (AMD EPYC).", "PBE0-D3(BJ) relaxations and vibrations, in the DFT code (10 atoms): 15 s on 4 vCPUs (AMD EPYC).", "single points in four functionals, with PBE0's charges and bond orders, in the DFT code (10 atoms): 35 s on 4 vCPUs (AMD EPYC).", "CCSD(T) in a triple-zeta basis, and MP2 in a quadruple-zeta one, in the DFT code (31 atoms): 46 s on one H200.", "CCSD(T) in a triple-zeta basis, and MP2 in a quadruple-zeta one, in the DFT code, in which at least one calculation stopped for want of memory (21 atoms): 172 s on 16 vCPUs (AMD EPYC).", "CCSD(T) in a triple-zeta basis, and MP2 in a quadruple-zeta one, in the DFT code (21 atoms): 1,439 s on 32 vCPUs (AMD EPYC).", "CCSD(T) in a triple-zeta basis, and MP2 in a quadruple-zeta one, in the DFT code (10 atoms): 22 s on 8 vCPUs (AMD EPYC).", "PBE0-D3(BJ) single points of the two unrelaxed fragments, in the DFT code (21 atoms): 7 s on 8 vCPUs (AMD EPYC)."]}